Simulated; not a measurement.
{"formula": "C3H2AgN3O3", "space_group": "P2_1/c", "property": "effective masses", "method": {"name": "r²SCAN+rVV10 without spin–orbit coupling or phonons, as the bare bands' conductivity masses, averaged over each edge's carriers at 300 K", "program": "The DFT code and BoltzTraP2 26.3.1", "known_error": "We have no test on bands as narrow as its holes', whose masses depend strongly on the functional, and whose real carriers often hop as small polarons, while in our tests the electrons' masses of 12 semiconductors were 8% off HSE06's."}, "notes": ["A carrier's mass is the harmonic mean over directions.", "The distance to the next band is the least at one k-point, among the states within 0.1 eV of the edge.", "A density-of-states mass gives the effective density of states at 300 K, and can lie under the conductivity mass where a band isn't parabolic.", "Values are capped at 50 mₑ. A heavier mass is only rough, and the interpolation's noise can make it far too light.", "Coordinates of k are in the reciprocal axes of the conventional cell.", "The remaining notes are on the crystal's structure and ground state.", "r²SCAN+rVV10 puts Cu's and Ag's filled d levels too high, so such a compound's gap is typically 0.6 to 1.1 eV too narrow, and can close."], "structure": {"cell": {"a": 3.418, "b": 15.458, "c": 9.511, "beta": 97.01}, "sites": [["Ag", "4e", 0.2441, 0.0751, 0.1745], ["C", "4e", 0.2506, 0.0852, 0.6535], ["C", "4e", 0.4171, 0.1478, 0.7591], ["C", "4e", 0.3995, 0.6175, 0.6115], ["O", "4e", 0.2107, 0.231, 0.134], ["O", "4e", 0.2899, 0.0052, 0.6817], ["O", "4e", 0.4272, 0.7158, 0.1634], ["N", "4e", 0.0578, 0.1118, 0.5323], ["N", "4e", 0.2655, 0.5887, 0.5031], ["N", "4e", 0.4013, 0.2366, 0.7425], ["H", "4e", 0.0283, 0.1759, 0.5126], ["H", "4e", 0.0652, 0.568, 0.0406]], "relaxed_in": "r²SCAN+rVV10", "starting_structure": "a measured one from the Crystallography Open Database"}, "values": {"electron_mass_mₑ": 2.9, "electron_masses_by_direction_mₑ": {"along b": 2.0, "at 19° from a": 2.9, "at 19° from the normal to the ab plane": 5.5}, "electron_density_of_states_mass_mₑ": 2.8, "effective_density_of_conduction_states_at_300_K_per_cm3": 1.2e+20, "conduction_bottom_at": "zone-boundary point k = (0.5, 0, 0)", "distance_to_the_next_conduction_band_eV": 0.0, "hole_mass_mₑ": 11, "hole_masses_by_direction_mₑ": {"at 2° from a": 4.5, "along b": 32, "at 2° from the normal to the ab plane": "over 50"}, "hole_density_of_states_mass_mₑ": 8.6, "effective_density_of_valence_states_at_300_K_per_cm3": 6.3e+20, "valence_top_at": "Γ", "distance_to_the_next_valence_band_eV": 0.0}, "ground_state": {"method": "r²SCAN+rVV10", "program": "dft", "energy_above_hull_meV_per_atom": 456, "magnetic_order": "none"}, "notes_on_the_results": {"notes": ["Holes, whose edge lies at Γ: 4.55 mₑ at 2° from a, 32.3 along b and 57 at 2° from the normal to the ab plane, with a harmonic mean of 11.2. Their density-of-states mass, with all bands and valleys, is 8.57 mₑ. At the edge's own wavevector, the next band lies 0.05 eV lower. Among the states within 0.1 eV of the edge, that vertical distance falls to zero."]}, "run_times": {"this_property": ["r²SCAN+rVV10 single point with band energies, 7 runs (48 atoms, 20 k-points): from 9 s (bands at 5 k-points) to 69 s (bands at 320 k-points) on 16 vCPUs (AMD EPYC), summing to 4.0 min.", "BoltzTraP2, band interpolation and Boltzmann transport (48 atoms, 12 bands, 323 irreducible k-points): 19 s on 4 vCPUs (AMD EPYC).", "Together these used 66 vCPU-minutes."]}}